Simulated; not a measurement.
{"formula": "YbPdSn", "space_group": "Pnma", "property": "orbital make-up of the electronic states", "method": {"name": "r²SCAN, with Löwdin's projections of the states", "program": "our DFT code", "known_error": "In our tests on 61 crystals, our DFT code and VASP agreed within 0.05 eV on a centre and 1 point on a share nine times in ten, but another choice of orbitals often changes a share by 10 to 60% of itself, and typically moves a centre by 0.1 eV, or by 0.3 for an early metal's d and 0.7 for a metal's p."}, "notes": ["Our DFT code projects the states on free atoms' orbitals, made orthogonal by Löwdin's method, and our own script averages over energy, so counts and shares are approximate.", "A shell's centre is the mean energy of the middle 80% of its filled states, over all its element's atoms, and its marks are the means around their 10% and 90% points. Its count includes its share of the bonds, so a formally empty shell has one too.", "Energies are from the Fermi level, and states are counted down to −12 eV, or −17 for Yb 5d, Sn 5s and Sn 5p. A shell may have gaps between its marks, so its centre is a mean and needn't be a level. Weight in a distant band can pull a mark far out, and the centre too.", "Densities of states are of both spins, and are converged to about 5%, except beside narrow peaks and in dips. Those at the Fermi level are averaged over about 0.1 eV, so beside a steep edge they take in its tail.", "The rest of the states lies in shells that aren't named, such as most elements' outer s, or in no orbital, as between the atoms. Most metals' empty p shells aren't projected on, so their neighbours' counts and shares take in part of that weight.", "The d shell of Yb is wide enough to take in part of the neighbours' states, so its weight in the filled states and at the Fermi level can be too high.", "These states are calculated without spin–orbit coupling, which would split Sn 5p and Yb 4f.", "The remaining notes are on the crystal's structure and ground state.", "r²SCAN binds trivalent Yb too weakly, by about 0.6 eV for each Yb atom beyond its usual error, and divalent YbCl₂ by 0.4, in our tests against measurement. It also puts Yb's filled 4f levels too high, which narrows the gap of a compound of divalent Yb or closes it."], "caution": "The crystal's structure or ground state is in some doubt; see the notes after the results.", "values": {"filled_shells": {"Yb 5d": {"electrons_per_atom": 1.8, "centre_eV": -3.23, "lower_mark_eV": -8.0, "upper_mark_eV": -0.5}, "Yb 4f": {"electrons_per_atom": 13.7, "centre_eV": -0.3, "lower_mark_eV": -0.4, "upper_mark_eV": -0.2}, "Pd 4d": {"electrons_per_atom": 9.3, "centre_eV": -3.31, "lower_mark_eV": -4.3, "upper_mark_eV": -2.1}, "Sn 5s": {"electrons_per_atom": 1.2, "centre_eV": -7.75, "lower_mark_eV": -9.0, "upper_mark_eV": -3.2}, "Sn 5p": {"electrons_per_atom": 2.8, "centre_eV": -2.67, "lower_mark_eV": -4.7, "upper_mark_eV": -0.5}}, "states_at_the_fermi_level_per_eV_per_atom": 0.91, "mean_states_per_eV_per_atom_in_ranges_from_the_fermi_level": {"−1.5 to 0 eV": 3.55, "−0.3 to 0 eV": 8.25, "0 to 0.3 eV": 0.64, "0 to 1.5 eV": 0.4}, "shares_at_the_fermi_level_percent": {"Yb 4f": 51, "Sn 5p": 21, "Yb 5d": 15, "Pd 4d": 8, "Sn 5s": 1, "the rest": 4}, "states_at_the_fermi_level_per_eV_per_atom_of_its_element": {"Yb 5d": 0.41, "Yb 4f": 1.38, "Pd 4d": 0.21, "Sn 5s": 0.035, "Sn 5p": 0.58}}, "structure": {"cell": {"a": 7.197, "b": 4.629, "c": 7.928}, "sites": [["Yb", "4c", 0.015, 0.25, 0.1979], ["Pd", "4c", 0.2907, 0.25, 0.9075], ["Sn", "4c", 0.1824, 0.25, 0.5814]], "relaxed_in": "r²SCAN", "starting_structure": "a calculated one from the Materials Project"}, "ground_state": {"method": "r²SCAN", "program": "our DFT code", "energy_above_hull_meV_per_atom": 0, "magnetic_order": "none"}, "notes_on_the_results": {"notes": ["Within 1.5 eV of the Fermi level the density of states, per eV and atom and averaged over about 0.1 eV, is highest (20.06) at −0.30 eV. It stays above half of that from −0.42 to −0.18 eV. Within 1.5 eV of the Fermi level it is lowest (0.26) at +1.10 eV.", "The remaining notes are on the crystal's structure and ground state.", "Learned potentials relaxed some other structures of this formula and put them higher, and DFT didn't calculate them, so one may still be lower.", "Spin–orbit coupling takes the ground state's density of states at the Fermi level from 0.91 to 2.14 per eV per atom. So large a change may come from a sharp peak, and is then unreliable."]}, "run_times": {"this_property": ["Our DFT code, r²SCAN single point with density of states (12 atoms, 200 k-points, 1,134-point k-mesh for the density of states): 73 s on 16 vCPUs (AMD EPYC)."]}}